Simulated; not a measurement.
{"formula": "LiTaCoGa", "space_group": "F-43m", "property": "refractive index and optical absorption", "method": {"name": "r²SCAN by independent particles, moved to HSE06's gap, without excitons, local fields, phonons or spin–orbit coupling", "program": "dft", "known_error": "In our tests on 54 crystals with direct gaps over 1.2 eV, it missed the refractive index measured below the gap by 3% on average, while Abbe numbers were about a quarter too high, and absorption near the edge was often only half the measured."}, "notes": ["The onsets share the error of HSE06's gap. In our tests on eight compounds of Cr, Fe, Co or Ni without moments, HSE06's gap was always wider than the measured one, by 0.5 to 2.3 eV, about as much as it lay above plain r²SCAN's.", "Coordinates of k are in the reciprocal axes of the conventional cell.", "The remaining notes are on the crystal's structure and ground state.", "r²SCAN puts the magnetic metals Cr, Fe and Co too low in energy beside many of their compounds, so one that has been made can seem unstable, most of all where that element is among its competing phases.", "In an intermetallic compound, boride, carbide or silicide of a transition metal, the gap in r²SCAN can be too wide as well as too narrow.", "With spin–orbit coupling a gap in r²SCAN is usually too narrow, so it needn't be nearer the real one than the gap without."], "caution": "Some of these results are doubtful; see the notes after them.", "structure": {"cell": {"a": 5.871}, "sites": [["Li", "4a", 0, 0, 0], ["Ta", "4c", 0.25, 0.25, 0.25], ["Co", "4b", 0.5, 0.5, 0.5], ["Ga", "4d", 0.75, 0.75, 0.75]], "relaxed_in": "r²SCAN", "starting_structure": "a calculated one from the Open Quantum Materials Database"}, "values": {"refractive_index_at_long_wavelengths": 4.41, "electronic_permittivity": 19.4, "refractive_index_at_589_nm": 6.1, "abbe_number": null, "onset_of_direct_absorption_at_1_per_μm_eV": 2.01, "onset_above_band_gap_eV": 0.44, "onset_of_direct_absorption_at_10_per_μm_eV": 2.2, "direct_absorption_at_589_nm_per_μm": 7.1, "efficiency_of_an_ideal_solar_cell_0.5_μm_thick_by_direct_absorption_percent": 16.5}, "ground_state": {"method": "r²SCAN", "program": "dft", "energy_above_hull_meV_per_atom": 45, "magnetic_order": "none"}, "notes_on_the_results": {"notes": ["Every transition is moved up by 0.38 eV, which makes the least direct gap 2.01 eV, as in HSE06. The band gap in HSE06 is 1.57 eV, and without phonons nothing is absorbed between the two.", "The transition across r²SCAN's least direct gap, at a point near k = (1, 0.37, 0), is weak: its Kane energy 2|p|²/m is 0.46 eV, as a mean over polarisations. The first transition at that point whose mean Kane energy is 1 eV or more lies 0.54 eV higher.", "Up to 9 eV, the mean ε₂, smoothed by 0.1 eV, has peaks of 58 at 2.9 eV and 12 at 6.2 eV.", "Light of 589 nm lies above the direct gap, so the index there is the real part of a complex one, which we haven't tested and which can change fast with the wavelength. The index rises by 1.7071 from 656 to 486 nm, for an Abbe number of 3.0, which doesn't count, since the crystal absorbs at or near those wavelengths.", "Sunlight (AM1.5G) offers 26.5 mA/cm² above the band gap of 1.57 eV, of which a film 500 nm thick on a mirror, with no reflection at its front, absorbs 14.2 by direct transitions. With only the radiative loss of a perfect absorber with that gap, a film's efficiency would be 16.5%. With so indirect a gap a real film also absorbs with a phonon's help, as silicon does, and could be far more efficient.", "Spin–orbit coupling, which is left out, narrows the least direct gap by 0.15 eV, and may move the onsets by as much."]}, "run_times": {"this_property": ["HSE06 single point with band energies (4 atoms, 7×7×7 k-mesh, bands at 4 k-points): 12 s on 16 vCPUs (Intel Xeon).", "r²SCAN single point with independent-particle optics (4 atoms, 7×7×7 k-mesh, 46 bands, k·p interpolation between the k-points): 22 s on 4 vCPUs (Intel Xeon).", "r²SCAN single point with independent-particle optics (4 atoms, 7×7×7 k-mesh, 1 k-point for the optics, 17 empty bands): 9 s on 4 vCPUs (Intel Xeon).", "Together these used 5.3 vCPU-minutes."]}}